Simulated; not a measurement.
{"formula": "Pb2ZrTiO6", "space_group": "I4mm", "property": "second-order optical susceptibility", "method": {"name": "r²SCAN perturbation theory to third order, for the electrons at low frequency with the ions held", "program": "The DFT code, with our own scripts for the figures over directions", "known_error": "In our tests on 17 crystals with gaps over 1.5 eV in r²SCAN, a main entry was typically 15% from the one measured with infrared light and at worst 3 times it, in NaNO₂, and small entries were far rougher."}, "notes": ["The response has local fields but no excitons, and keeps r²SCAN's own gap, which is about 3.2 eV on its k-mesh, though a mesh can miss the band edges.", "d is half of χ⁽²⁾, in Voigt's notation with x, y and z along a, b and c. Symmetry, and Kleinman's at low frequency, gives the entries that aren't listed, and all change sign in the inverted crystal.", "A powder's d is Kurtz and Perry's root mean square over orientations, which ignores phase matching. The largest d is a size, without its sign.", "Where a cation has a lone pair, as Pb, Bi and Sn can, r²SCAN can greatly overstate the polar distortion, as it did in PbTiO₃ and Sn₂P₂S₆.", "The tests that give the known error had no compound of Pb.", "The values leave out spin–orbit coupling.", "The remaining notes are on the crystal's structure and ground state.", "The gap in r²SCAN is typically 20 to 30% too narrow, by our tests."], "caution": "Some of these results are doubtful; see the notes after them.", "values": {"powder_d_pm_per_V": 11.8, "largest_d_with_pump_and_harmonic_polarised_alike_pm_per_V": 13.9, "light_polarised_for_that_d": "at θ = 53° from z, at any φ", "d_pm_per_V": {"d31": -11.7, "d33": -1.84}, "refractive_indices_for_light_polarised": {"across c": 2.47, "along c": 2.419}, "miller_ratio_pm_per_V": 0.093}, "measured": ["Measured on PbZr0.5Ti0.5O3 (alloy, P4mm): refractive index 2.54 (film, ellipsometry at 633 nm)."], "structure": {"cell": {"a": 5.679, "c": 8.428}, "sites": [["Pb", "4b", 0, 0.5, 0], ["Zr", "2a", 0, 0, 0.2235], ["Ti", "2a", 0, 0, 0.7208], ["O", "2a", 0, 0, 0.4527], ["O", "2a", 0, 0, 0.9351], ["O", "8c", 0.2427, 0.2427, 0.6829]], "relaxed_in": "r²SCAN", "starting_structure": "an ordered model of a disordered alloy, made by putting other elements into a structure from the Materials Project or the Crystallography Open Database and relaxing it with the learned potential PET-OMat"}, "ground_state": {"method": "r²SCAN", "program": "dft", "energy_above_hull_meV_per_atom": 31, "magnetic_order": "none"}, "notes_on_the_results": {"notes": ["Miller's ratio is the powder's d over the cube of the mean linear susceptibility. The run bounds its own numerical error at 0.04 pm/V in an entry of d.", "A polar vibration, at 12i cm⁻¹, is too near zero to tell whether the crystal would distort.", "The remaining notes are on the crystal's structure and ground state.", "Another structure of this formula, one from the Materials Project in space group P4mm, lies 10 meV per atom below the crystal."]}, "run_times": {"this_property": ["r²SCAN DFPT Raman tensors and χ⁽²⁾ with their ground state (10 atoms, 3×3×3 k-mesh, 5×5×5 k-mesh for the density and further k-points of its own for the field's response): 21 s on 16 vCPUs (AMD EPYC)."]}}